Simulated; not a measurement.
{"formula": "Sr2Zn2O2TeSe", "space_group": "P3m1", "property": "orbital make-up of the electronic states", "method": {"name": "r²SCAN, with Löwdin's projections of the states", "program": "our DFT code", "known_error": "In our tests on 61 crystals, our DFT code and VASP agreed within 0.05 eV on a centre and 1 point on a share nine times in ten, but another choice of orbitals often changes a share by 10 to 60% of itself, and typically moves a centre by 0.1 eV, or by 0.3 for an early metal's d and 0.7 for a metal's p."}, "notes": ["Our DFT code projects the states on free atoms' orbitals, made orthogonal by Löwdin's method, and our own script averages over energy, so counts and shares are approximate.", "A shell's centre is the mean energy of the middle 80% of its filled states, over all its element's atoms, and its marks are the means around their 10% and 90% points. Its count includes its share of the bonds, so a formally empty shell has one too.", "What a shell has below the lowest energy that is counted, as in the 2s bands of N, O and F, is left out, so its count can be short.", "In our tests against measurement (in arXiv:1505.05245 and arXiv:2007.11150), r²SCAN put the d states of Zn and Cd 1.6 to 3.2 eV too high.", "Energies are from the valence-band top, and states are counted down to −12 eV, or −17 for Zn 3d and Te 5s. A shell may have gaps between its marks, so its centre is a mean and needn't be a level. Weight in a distant band can pull a mark far out, and the centre too.", "The shares of the highest filled and the lowest empty state are means over any states that are degenerate with them. Those within 0.3 eV can differ, since a flatter band nearby can outweigh that state.", "The empty d shell of Sr is projected on for the shares, and not for the counts.", "The d shell of Sr is wide enough to take in part of the neighbours' states, so its weight in the filled states can be too high.", "These states are calculated without spin–orbit coupling, which would split Se 4p and Te 5p.", "The remaining notes are on the crystal's structure and ground state.", "The gap of an oxide of Zn, Cd, In or tetravalent Sn in r²SCAN is often half the real one.", "With spin–orbit coupling a gap in r²SCAN is usually too narrow, so it needn't be nearer the real one than the gap without."], "caution": "Some of these results are doubtful; see the notes after them.", "structure": {"cell": {"a": 4.108, "c": 12.067}, "sites": [["Sr", "1a", 0, 0, 0], ["Sr", "1b", "1/3", "2/3", 0.4803], ["Zn", "1c", "2/3", "1/3", 0.2718], ["Zn", "1c", "2/3", "1/3", 0.7916], ["O", "1c", "2/3", "1/3", 0.4283], ["O", "1c", "2/3", "1/3", 0.9483], ["Te", "1a", 0, 0, 0.6977], ["Se", "1b", "1/3", "2/3", 0.198]], "relaxed_in": "r²SCAN", "starting_structure": "a calculated one from the Open Quantum Materials Database"}, "values": {"filled_shells": {"Zn 3d": {"electrons_per_atom": 10.0, "centre_eV": -6.75, "lower_mark_eV": -7.0, "upper_mark_eV": -6.1}, "O 2p": {"electrons_per_atom": 5.4, "centre_eV": -2.59, "lower_mark_eV": -4.6, "upper_mark_eV": -1.6}, "Te 5s": {"electrons_per_atom": 1.9, "centre_eV": -11.11, "lower_mark_eV": -11.6, "upper_mark_eV": -8.3}, "Te 5p": {"electrons_per_atom": 5.2, "centre_eV": -2.38, "lower_mark_eV": -5.0, "upper_mark_eV": -0.8}, "Se 4p": {"electrons_per_atom": 5.2, "centre_eV": -3.0, "lower_mark_eV": -5.5, "upper_mark_eV": -1.6}}, "shares_within_0.3_eV_of_the_valence_band_top_percent": {"Te 5p": 88, "Zn 3d": 4, "O 2p": 3, "Sr 4d": 2, "the rest": 3}, "shares_within_0.3_eV_of_the_conduction_band_bottom_percent": {"Se 4p": 6, "O 2p": 5, "Sr 4d": 4, "Te 5s": 1, "Te 5p": 1, "the rest": 83}, "shares_of_the_highest_filled_state_percent": {"Te 5p": 90, "Zn 3d": 4, "O 2p": 2, "Sr 4d": 2, "the rest": 2}, "shares_of_the_lowest_empty_state_percent": {"Sr 4d": 4, "O 2p": 4, "Se 4p": 3, "Te 5s": 2, "the rest": 88}}, "ground_state": {"method": "r²SCAN", "program": "our DFT code", "energy_above_hull_meV_per_atom": 13, "magnetic_order": "none"}, "notes_on_the_results": {"notes": ["The rest of the states lies in shells that aren't named, such as most elements' outer s, or in no orbital, as between the atoms. At the conduction-band bottom it is so large that the named shells are a poor description. Most metals' empty p shells aren't projected on, so their neighbours' counts and shares take in part of that weight."]}, "run_times": {"this_property": ["Our DFT code, r²SCAN single point with density of states, 2 runs (8 atoms, 147 k-points, 1,280-point k-mesh for the density of states): 16 to 17 s each on 16 vCPUs (AMD EPYC).", "Of these, the runs added for the analysis of the shells (methods run: r²SCAN) used 4.5 vCPU-minutes.", "Of these, the runs added for the analysis of the band edges (methods run: r²SCAN) used 4.3 vCPU-minutes.", "A calculation may also rest on runs that weren't added for it."]}}